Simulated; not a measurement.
{"material": "P4/mmm CoPt(101) on P6/mmm NbB₂(0001)", "family": "joints between two conductors", "design": {"substrate": "NbB2", "film": "CoPt", "fit": 1}, "method": "One abrupt interface between two stoichiometric slabs in vacuum, at 0 K, with the film strained to the substrate. Indices are on the axes of each space group's standard setting. Each crystal was relaxed beforehand in r²SCAN+rVV10 in VASP. The learned potential PET-MAD ranked its faces and endings, and with D3 chose the arrangement, and but for magnetic metals and some other magnets set the film's thinning and inner displacements and each slab's far face, which DFT holds as they are. r²SCAN+rVV10 in our DFT code (PAW, 480 eV, dipole correction) relaxed up to 6 Å on each side of the interface, and the same atoms of each slab alone, for up to three pairs of endings. The values are those of the pair with the highest work of separation less the cost of its two cuts, which is the potential's less what the bare slabs gain in DFT.", "check_against_measurements": {"summary": "The works were compared with published values for 30 pairs. The 6 pairs of solid elements, whose values rest on estimated surface energies, were 0.27 J/m² off (root mean square), but the 24 of a metal on a carbide, nitride or boride, mostly measured as liquid drops and then raised by 28% (the median by which the solid metals' calculated surface energies exceed their liquids' measured surface tensions), were 1.3 J/m² too high on average, and their differences hardly beat predicting none (1.15 against 1.26 J/m²). The work functions of 41 faces, nearly all of elements, were 0.31 eV off, and 0.11 eV too low on average. Works between other compounds, and the distance, are unchecked. About a fifth of the library was added after this comparison: most of its magnets, ordered alloys and semimetals, every crystal of over 24 atoms, and those with Pr, Nd or a noble gas.", "properties": {"work of separation": {"bar": "missed, with an error in a change of 1.18 J/m², against a bar of 0.45 and 1.44 for predicting no change", "least_change_taken_as_resolved": "1.45 J/m²"}, "contact potential": {"bar": "missed, with an error in a change of 0.41 eV, against a bar of 0.30 and 0.82 for predicting no change", "least_change_taken_as_resolved": "0.45 eV"}}}, "warnings": ["Nothing tests how far the two crystals would react in time, or whether this interface could be grown. Other faces, endings or oxygen contents can give very different values."], "substrate": {"formula": "NbB2", "space_group": "P6/mmm", "lattice_lengths_A": [3.098, 3.098, 3.32], "face": "(0001)", "cells_in_the_ending": 1, "outer_planes_before_relaxing": "Nb, B₂ at 1.7 Å", "on_the_relaxed_bare_face": "each element's outermost atom lies at a depth of 0.0 Å for Nb and 1.5 Å for B", "bare_work_function_eV": 4.62}, "film": {"formula": "CoPt", "space_group": "P4/mmm", "lattice_lengths_A": [2.672, 2.672, 3.711], "face": "(101)", "cells_in_the_ending": 1, "outer_planes_before_relaxing": "CoPt, CoPt at 2.2 Å", "on_the_relaxed_bare_face": "each element's outermost atom lies at a depth of 0.0 Å for Pt and 0.1 Å for Co", "note": "The lattice lengths are the unstrained crystal's, and the bare levels the strained film's.", "bare_work_function_eV": 5.08}, "fit": "2 cells of CoPt(101) on 3 of NbB₂(0001), with [11-1] along [1-100], in 24.9 Å² and 60 atoms; the film is strained by +1.6% and +0.4% in the plane and −1.1% along its normal", "values": {"work_of_separation_J_per_m2": 5.08, "shortest_distance_across_A": 2.43, "contact_potential_eV": 0.45}, "standard_errors": {}, "definitions": {"work_of_separation_J_per_m2": "The energy to part the interface into two relaxed slabs, with the film still strained.", "shortest_distance_across_A": "The shortest distance between an atom of the substrate and one of the film.", "contact_potential_eV": "The film's work function less the substrate's, on the bare faces that join."}, "search": ["the learned potential PET-MAD, with D3's dispersion, relaxed 32 placings of 2 pairs of endings, and has a work of separation of 5.93 J/m² for this one", "NbB₂ ends, before relaxing and in one cell of its face, in Nb, B₂ at 1.7 Å", "CoPt ends, before relaxing and in one cell of its face, in CoPt, CoPt at 2.2 Å", "CoPt's (101) is (111) on the fcc-like axes that are often used for it", "the potential has no spin, and was given Ni in place of Co", "in the search, ferromagnetic CoPt kept its bulk's structure throughout"], "other_endings": ["in the same DFT with NbB₂ ending in B₂, Nb at 1.7 Å, which ranks 1.18 J/m² behind: contact potential −1.35 eV and work of separation 3.88 J/m², with a bare work function of 6.43 eV for NbB₂ and Pt–B nearest across (its joined cell's furthest atom, of B, moved 0.15 Å)"], "bonding": "shortest distance across 2.43 Å (Co–Nb, the film's atom first); contacts within 1.17 times their covalent radii and 0.7 Å of both atoms' shortest: Co–Nb 12.0 per nm² at 2.43–2.82 Å, Pt–Nb 16.0 per nm² at 2.67–2.75 Å", "structure": {"cell_A": [[0.0, 5.366, 0.0], [-4.647, -2.683, 0.0], [0.0, 0.0, 38.4]], "symbols": "B B Nb B B Nb B B Nb B B Nb B B Nb B B Nb B B Nb B B Nb B B Nb B B Nb B B Nb B B Nb Co Pt Co Pt Co Pt Co Pt Co Pt Co Pt Co Pt Co Pt Co Pt Co Pt Co Pt Co Pt", "substrate_atoms": 36, "positions_from_the_learned_potential_A": [[-3.1, 1.79, 6.97], [-1.55, 0.89, 6.97], [-3.1, -0.0, 8.6], [-3.1, 1.79, 10.28], [-1.55, 0.89, 10.28], [-3.1, 0.0, 11.93], [-3.1, 1.79, 13.59], [-1.55, 0.89, 13.59], [-3.1, 0.0, 15.25], [-3.1, 1.79, 16.93], [-1.55, 0.9, 16.94], [-3.11, -0.02, 18.48], [-0.0, 1.79, 6.97], [-3.1, 3.57, 6.97], [-0.0, 5.36, 8.6], [-0.0, 1.79, 10.28], [-3.1, 3.58, 10.28], [0.0, 0.0, 11.93], [0.0, 1.79, 13.59], [-3.1, -1.79, 13.59], [-4.65, -2.68, 15.27], [-0.0, 1.78, 16.92], [-3.1, 3.57, 16.92], [-4.64, -2.68, 18.5], [-1.55, 4.47, 6.97], [-0.0, 3.57, 6.97], [-1.55, 2.68, 8.6], [-1.55, 4.47, 10.28], [-0.0, 3.58, 10.28], [-1.55, 2.68, 11.93], [-1.55, 4.47, 13.59], [0.0, 3.58, 13.59], [-1.55, 2.68, 15.27], [-1.55, -0.89, 16.93], [-4.65, 0.9, 16.92], [-1.53, 2.7, 18.48], [-4.63, 2.68, 31.43], [-2.31, 4.02, 31.43], [-3.84, -1.32, 29.28], [-3.84, 1.37, 29.28], [-3.05, 0.06, 27.14], [-3.05, 2.74, 27.14], [-4.58, -2.59, 25.0], [-2.25, -1.25, 25.0], [-3.78, -1.22, 22.85], [-3.78, 1.46, 22.85], [-0.67, 4.18, 20.71], [-2.99, 2.84, 20.71], [-2.31, 1.33, 31.43], [-4.63, -0.01, 31.43], [-1.52, 2.71, 29.28], [-1.52, 0.02, 29.28], [-0.72, 4.08, 27.14], [-0.72, 1.4, 27.14], [-2.25, 1.43, 25.0], [-4.58, 0.09, 25.0], [-1.46, 2.81, 22.85], [-1.46, 0.12, 22.85], [-2.99, 0.15, 20.71], [-0.67, 1.5, 20.71]], "relaxed_positions_A": [[-3.1, 1.79, 6.97], [-1.55, 0.89, 6.97], [-3.1, -0.0, 8.6], [-3.1, 1.79, 10.28], [-1.55, 0.89, 10.28], [-3.1, 0.0, 11.93], [-3.1, 1.79, 13.59], [-1.55, 0.89, 13.59], [-3.1, -0.0, 15.22], [-3.1, 1.78, 16.92], [-1.56, 0.89, 16.92], [-3.12, -0.03, 18.54], [-0.0, 1.79, 6.97], [-3.1, 3.57, 6.97], [-0.0, 5.36, 8.6], [-0.0, 1.79, 10.28], [-3.1, 3.58, 10.28], [0.0, 0.0, 11.93], [0.0, 1.79, 13.59], [-3.1, -1.79, 13.59], [-4.65, -2.69, 15.25], [0.0, 1.78, 16.91], [-3.1, 3.58, 16.91], [-4.65, -2.69, 18.45], [-1.55, 4.47, 6.97], [-0.0, 3.57, 6.97], [-1.55, 2.68, 8.6], [-1.55, 4.47, 10.28], [-0.0, 3.58, 10.28], [-1.55, 2.68, 11.93], [-1.55, 4.47, 13.59], [0.0, 3.58, 13.59], [-1.55, 2.68, 15.25], [-1.56, -0.89, 16.9], [-4.64, 0.89, 16.9], [-1.53, 2.7, 18.45], [-4.62, 2.7, 31.5], [-2.29, 4.05, 31.5], [-3.82, -1.29, 29.36], [-3.82, 1.39, 29.36], [-3.03, 0.09, 27.21], [-3.03, 2.77, 27.21], [-4.56, -2.58, 25.09], [-2.24, -1.24, 25.05], [-3.76, -1.2, 22.9], [-3.76, 1.51, 22.93], [-0.71, 4.14, 20.72], [-3.02, 2.82, 20.66], [-2.29, 1.36, 31.5], [-4.62, 0.02, 31.5], [-1.5, 2.74, 29.36], [-1.5, 0.05, 29.36], [-0.71, 4.11, 27.21], [-0.71, 1.43, 27.21], [-2.24, 1.45, 25.07], [-4.56, 0.1, 25.05], [-1.45, 2.83, 22.91], [-1.41, 0.17, 22.93], [-3.0, 0.1, 20.96], [-0.66, 1.48, 20.66]], "largest_force_eV_per_A": 0.05}, "run_times": ["structure search with the learned potential PET-MAD and D3 (60 atoms): 89 s on 16 vCPUs (AMD EPYC).", "r²SCAN+rVV10 relaxation of a slab in our DFT code, 5 runs (24 to 60 atoms): 55 to 4,009 s each on 16 vCPUs (Intel Xeon).", "r²SCAN+rVV10 single point of a slab in our DFT code, 5 runs (24 to 60 atoms): 48 to 2,147 s each on 16 vCPUs (AMD EPYC, Intel Xeon)."]}